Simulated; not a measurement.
{"formula": "Na2CaUO4", "space_group": "P2/m", "property": "electric field gradients and quadrupole couplings", "method": {"name": "r²SCAN+U (U = 1 eV on uranium)", "program": "dft", "known_error": "In our tests on 74 crystals, none a known magnet or with a U, 83 quadrupole couplings lay typically 10% from the measured ones, but small ones can be far off, and in four salts with nearly degenerate d orbitals Fe's Mössbauer splittings were mostly 1.6 to 3 times too large."}, "notes": ["The gradients are for atoms at rest. Vzz is the tensor's principal value of largest size. A coupling is the size of eQVzz/h, for the isotope's tabulated quadrupole moment Q (Stone, IAEA, INDC(NDS)-0833, 2021). A site's number counts its element's sites in the structure's order.", "Spin–orbit coupling is left out, which can move the gradients at and beside U. In our tests it moved some heavy elements' by next to nothing, and Bi's in Bi₂Se₃ by over half.", "The gradients are those of the magnetic state, whose order, uneven filling of the orbitals or slight distortion can give a site a gradient or an asymmetry that the structure's symmetry forbids. Where it makes a site's atoms differ, the largest is given. An NQR line leaves out the hyperfine field of that order, which would split it.", "The remaining notes are on the crystal's structure and ground state.", "The ground state's moments on uranium are the spins alone, without the orbital moments that spin–orbit coupling brings. The real moments on uranium, and their order, may be quite different, or they may vanish.", "In our tests on UO₂, CeO₂ and CeF₃, the gap in r²SCAN+U was about 1 to 3 eV too narrow (against the measured gaps in Chen and Kaltsoyannis, J. Phys. Chem. C 126, 11426, 2022; Lukens et al., Chemical Science, 2023; and Itoh et al., Journal of Luminescence, 2009).", "With spin–orbit coupling a gap in r²SCAN+U is usually too narrow, so it needn't be nearer the real one than the gap without.", "r²SCAN+U can choose the wrong magnetic order, or give one to a crystal that really has none."], "caution": "Some of these results are doubtful; see the notes after them.", "values": {"sites": {"Na1": {"Vzz_1e21_V_per_m2": 0.113, "asymmetry": 0.65, "Vzz_axis": "towards a neighbouring O", "isotope": "23Na", "quadrupole_coupling_size_MHz": 0.284, "highest_NQR_line_MHz": 0.152}, "Na2": {"Vzz_1e21_V_per_m2": -0.5, "asymmetry": 0.17, "Vzz_axis": "towards a neighbouring O", "isotope": "23Na", "quadrupole_coupling_size_MHz": 1.26, "highest_NQR_line_MHz": 0.631}, "Ca": {"Vzz_1e21_V_per_m2": 2.52, "asymmetry": 0.41, "isotope": "43Ca", "quadrupole_coupling_size_MHz": 2.49, "highest_NQR_line_MHz": 0.524}, "U": {"Vzz_1e21_V_per_m2": null}, "O1": {"Vzz_1e21_V_per_m2": -0.87, "asymmetry": 0.33, "isotope": "17O", "quadrupole_coupling_size_MHz": 0.54, "highest_NQR_line_MHz": 0.159}, "O2": {"Vzz_1e21_V_per_m2": -0.82, "asymmetry": 0.95, "isotope": "17O", "quadrupole_coupling_size_MHz": 0.508, "highest_NQR_line_MHz": 0.136}}}, "structure": {"cell": {"a": 5.814, "b": 3.505, "c": 5.933, "beta": 108.96}, "sites": [["Na", "1a", 0, 0, 0], ["Na", "1f", 0, 0.5, 0.5], ["Ca", "1e", 0.5, 0.5, 0], ["U", "1g", 0.5, 0, 0.5], ["O", "2m", 0.2888, 0, 0.743], ["O", "2n", 0.2783, 0.5, 0.2696]], "relaxed_in": "r²SCAN+U (U = 1 eV on uranium)", "starting_structure": "a calculated one from the Alexandria database"}, "ground_state": {"method": "r²SCAN+U", "program": "dft", "energy_above_hull_meV_per_atom": 29, "magnetic_order": "ferromagnetic", "kind_of_order_is_decided_in_this_method": false}, "notes_on_the_results": {"notes": ["In 10²¹ V/m², Vzz comes out as +24.8 (asymmetry 0.15) at U. That isn't given as a value, since the f shell may be partly filled, and this calculation can't be relied on for which of its orbitals are filled.", "Where the asymmetry is near 1, Vzz's sign and axis say little.", "The remaining notes are on the crystal's structure and ground state.", "The magnetic order is undecided, since the lowest states are too close to rank with confidence.", "The electrons with a U may settle in several states, and this is the lowest that a search found in this cell."]}, "run_times": {"this_property": ["r²SCAN+U single point with electric field gradients (8 atoms, 360 k-points, spin-polarised): 25 s on 16 vCPUs (Intel Xeon)."]}}